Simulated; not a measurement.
{"formula": "Yb2Ni12P7", "space_group": "P-6", "property": "a calculation that gave no result", "of": "relaxed structure and ground state", "method": {"name": "OFR2", "program": "VASP 6.6.1", "in_general": "The crystal is relaxed with density functional theory in VASP, a plane-wave PAW code, using OFR2, a meta-GGA functional that takes the density's Laplacian in place of the orbitals' kinetic energy, with spin. DFT starts from a learned potential's guess (PET-MAD or PET-OMat) where that lies near the starting structure, and from the starting structure too where the guess goes far. A few collinear magnetic orders are tried wherever a moment survives, and the relaxation keeps the starting symmetry unless such an order lowers it. All this is at 0 K, for perfectly ordered crystals, without zero-point energy, spin–orbit coupling, a Hubbard U or long-range dispersion forces. VASP gives the energies, forces and stresses, and our own optimiser moves the atoms and the cell, with the stress corrected for the finite cutoff. In our tests 14 of 17 magnets with up to four atoms gave a result, for 4 to 38 core-hours each, and most larger ones hadn't after three hours on 16 CPUs. Its stress missed its energy's slope by enough to move the volumes of elemental H, Mn and Fe by 4 to 5%, and its forces on Zr were noisy by up to 0.08 eV/Å. Two elements that it doesn't take here converged in it to energies that seem too low by over 0.1 eV per atom, and a compound could do the same."}, "notes": ["Its times may leave out other runs that it had begun."], "structure": {"relaxed_in": null, "starting_structure": "a calculated one from the Materials Project", "before_relaxation": {"space_group": "P-6", "cell": {"a": 9.016, "c": 3.658}, "sites": [["Yb", "1a", 0, 0, 0], ["Yb", "1d", "1/3", "2/3", 0.5], ["Ni", "3j", 0.1019, 0.394, 0], ["Ni", "3j", 0.3903, 0.2104, 0], ["Ni", "3k", 0.0469, 0.764, 0.5], ["Ni", "3k", 0.5464, 0.1195, 0.5], ["P", "1e", "2/3", "1/3", 0], ["P", "3j", 0.0746, 0.6274, 0], ["P", "3k", 0.2617, 0.0375, 0.5]]}}, "notes_on_the_results": {"notes": ["It was stopped before it finished."]}, "run_times": {"this_calculation": ["VASP, OFR2 single point (21 atoms, 20 k-points, spin-polarised, light settings): 3.3 h on 4 vCPUs (AMD EPYC).", "The learned potential PET-OMat, finite-difference Hessian to precondition DFT's relaxation (21 atoms): 12 s on 4 vCPUs (AMD EPYC).", "VASP, OFR2 relaxation, unfinished (21 atoms, 128 k-points): 6.0 h on 16 vCPUs (AMD EPYC).", "Together these used 109 vCPU-hours."]}}